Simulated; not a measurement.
{"material": "amorphous SiO₂/largely crystalline HfO₂ with an oxide layer of 50% Be and 50% Ga", "family": "dipole layers between amorphous silica and largely crystalline hafnia", "design": {"dopant": "Be", "codopant": "Ga", "share": 50}, "added_cations_1e14_per_cm2": {"Be": 3.63, "Ga": 3.63}, "method": "Learned potentials made this structure. NEP89 quenched the two films, and PET-MAD relaxed them, and then, with every mass set to 25 u, melted the middle of the stack at 5000 K, held it at 3200 K for 4.5 ps, cooled it to 1400 K in 9 ps and then to 100 K, and relaxed it. r²SCAN at 500 eV (PAW, Γ point, dipole correction) then relaxed it for up to 12 steps, towards 0.12 eV/Å. Atoms tagged 0 stayed where the potentials put them, and those tagged 2 moved as one body. The undoped stacks' and crystalline oxides' values were calculated beforehand in the DFT code, with the same PAW files. A threshold shift is the vacuum step of a blank, which is the same stack with a layer of HfO₂, less this stack's.", "check_against_measurements": "This method missed its check: for six elements, differences between mean shifts were 0.32 V off, where 0.25 was allowed and predicting no change gives 0.44. That supports a large change's direction, and not its size. The other quantities are unchecked. No measured shift was compared for Be. No measured shift was compared for Ga.", "limits": "There is no silicon channel, gate metal or fixed charge, and the layer was put at the interface by hand. The potentials have no explicit long-range electrostatics. PET-MAD's energies favour large dipoles more than r²SCAN's do, so it probably exaggerates differences between layers. The slab's free faces can set its gap. The melt's height is fixed by an assumed volume for each oxide, which the added thickness mostly repeats.", "note": "This is one small glass. Its step scatters from glass to glass by 0.6 to 1.2 V, depending on the layer, so only the mean of many is a prediction. A state's shares are as the DFT code divides it among the atoms, and another division would give other shares.", "zero_of_the_shifts": "The blank only adds HfO₂ to HfO₂, which should shift nothing, yet its vacuum step lies 0.26 ± 0.05 V from that of the stack with no layer, for an unknown cause. So the zero of these shifts is unsure by about that much, and those from the blank were mostly more negative than the measured ones.", "threshold_shift_of_all_cells_V": {"mean": 0.03, "standard_error": 0.076, "cells": 126, "mean_from_the_stack_with_no_layer": 0.293}, "r2SCAN": {"vacuum_step_hafnia_less_silica_eV": -2.556, "slab_gap_eV": 3.488, "highest_filled_state_shares": {"O": 0.94, "Si": 0.04, "Hf": 0.0, "Be": 0.02, "Ga": 0.0}, "lowest_empty_state_shares": {"O": 0.4, "Si": 0.0, "Hf": 0.6, "Be": 0.0, "Ga": 0.0}, "threshold_shift_V": 2.009, "largest_force_left_eV_per_angstrom": 0.095, "dopants": {"Be": {"effective_coordination_number": 2.64, "oxygen_bond_angstrom": 1.546, "share_of_its_oxygens_on_Si": 0.67, "share_of_its_oxygens_on_Hf": 0.42}, "Ga": {"effective_coordination_number": 3.89, "oxygen_bond_angstrom": 1.844, "share_of_its_oxygens_on_Si": 0.46, "share_of_its_oxygens_on_Hf": 0.46}}, "Si_O_Si_bridges": 40, "oxygens_on_one_Si": 16, "O_O_bonds": 0}, "structure_from_the_learned_potentials": {"cell_angstrom": [10.5, 10.5, 28.0], "elements": "O O Si Si O O O O O Si O O O Si Si Si O O Si O Si O O Si O Si O Si O O O O O O O Si Si O Si O Si Si Si O O O Si Si O Si O O O O Si O O Si O O O O O O Si O O O O O Si O Hf O O O O Hf Hf Hf O O O O O Hf O Hf O Hf O O O O Hf Hf O O Hf O O O Hf Hf Hf O O O O Hf O O Hf O O Hf Hf O O O O O O O O Hf O Hf O O O O Hf O O O Hf Hf O Hf O O Hf O O O O O Be O Be Ga Ga O Ga O O Be O O Be Ga", "tags": "010111000101001111101011001110110110000000100001010000011011101101010011221212221111212121112222121211121222112221121122122111121112122122211212111111111111111111", "positions_angstrom": [[4.548, 9.423, 6.207], [9.654, 3.729, 9.28], [1.286, 8.733, 8.816], [0.848, 1.015, 9.91], [5.16, 7.84, 14.283], [3.91, 1.969, 10.982], [8.358, 1.677, 8.377], [8.595, 7.397, 7.67], [8.01, 4.345, 7.482], [3.811, 5.93, 10.099], [7.079, 8.586, 5.717], [9.298, 8.954, 12.444], [4.397, 6.359, 8.594], [4.321, 5.8, 7.097], [3.742, 8.58, 14.365], [3.386, 0.901, 14.946], [8.847, 8.822, 9.884], [7.728, 4.307, 11.102], [9.191, 4.722, 10.472], [0.946, 1.65, 8.359], [9.337, 7.476, 9.107], [2.76, 8.645, 8.128], [5.878, 1.132, 9.565], [4.204, 2.646, 12.425], [8.089, 6.135, 5.491], [7.242, 4.876, 6.138], [7.661, 0.225, 11.674], [4.674, 2.224, 9.568], [1.826, 0.297, 15.139], [6.336, 0.711, 5.235], [3.122, 7.278, 10.671], [2.741, 4.709, 10.166], [6.229, 2.314, 7.274], [3.084, 8.926, 12.954], [3.989, 1.548, 13.609], [0.662, 1.818, 6.748], [0.393, 9.435, 6.141], [3.767, 2.085, 8.209], [6.037, 2.273, 5.677], [2.039, 2.406, 6.172], [8.977, 3.139, 7.946], [6.831, 1.205, 8.275], [8.954, 9.873, 11.136], [0.237, 0.528, 5.842], [6.647, 10.227, 7.654], [4.456, 2.57, 5.536], [3.451, 2.866, 6.792], [9.365, 7.973, 13.743], [1.895, 8.942, 5.699], [2.656, 4.413, 14.289], [9.952, 2.892, 6.663], [6.951, 3.549, 5.165], [3.434, 4.455, 7.074], [9.718, 8.455, 5.548], [8.378, 7.651, 6.083], [7.544, 2.599, 14.175], [1.372, 2.284, 10.73], [3.227, 8.516, 6.554], [9.934, 0.563, 10.61], [3.254, 3.87, 12.882], [4.108, 3.459, 18.382], [3.613, 6.975, 6.227], [5.68, 3.306, 12.262], [5.197, 5.654, 11.02], [6.135, 9.835, 6.157], [8.896, 6.215, 9.981], [0.512, 7.299, 8.993], [0.065, 4.593, 11.382], [0.296, 9.447, 7.754], [5.799, 5.492, 6.531], [6.087, 4.292, 11.012], [1.527, 9.934, 9.94], [1.499, 0.173, 21.305], [5.334, 8.927, 20.826], [8.91, 8.174, 17.638], [0.131, 0.177, 22.778], [1.065, 9.122, 17.052], [9.336, 1.922, 22.405], [1.498, 7.173, 21.304], [9.336, 8.921, 22.408], [5.523, 3.617, 9.63], [1.875, 3.113, 14.971], [0.99, 7.182, 18.993], [6.318, 8.489, 16.84], [5.379, 7.176, 22.784], [7.773, 6.911, 16.63], [8.191, 0.172, 22.833], [5.19, 5.343, 18.749], [2.611, 1.923, 21.021], [0.071, 5.247, 18.731], [4.092, 0.406, 18.693], [3.617, 1.658, 16.382], [0.132, 7.176, 22.778], [8.191, 3.673, 22.832], [4.083, 8.921, 22.409], [6.748, 7.173, 21.31], [6.128, 7.199, 19.208], [0.084, 5.429, 20.821], [2.523, 0.11, 17.527], [7.859, 1.923, 21.022], [4.214, 9.992, 15.15], [9.277, 0.292, 18.641], [7.847, 3.943, 17.432], [1.498, 3.673, 21.304], [5.396, 9.019, 18.618], [8.19, 7.172, 22.835], [5.379, 0.175, 22.783], [7.86, 5.424, 21.021], [1.184, 5.3, 17.036], [5.419, 1.897, 18.709], [7.862, 8.922, 21.022], [5.38, 3.675, 22.784], [4.083, 5.422, 22.41], [7.072, 0.111, 14.692], [1.364, 3.661, 19.127], [4.084, 1.922, 22.411], [0.149, 2.04, 15.122], [9.73, 0.865, 13.936], [0.084, 8.927, 20.821], [5.333, 5.428, 20.827], [3.489, 5.992, 18.08], [0.131, 3.674, 22.776], [2.938, 3.674, 22.832], [3.498, 8.698, 17.868], [1.188, 1.928, 17.158], [10.383, 1.879, 18.719], [6.557, 3.706, 19.196], [6.748, 0.172, 21.311], [6.517, 0.146, 19.169], [9.293, 3.532, 18.826], [9.089, 2.252, 16.497], [2.939, 0.172, 22.833], [2.23, 7.192, 17.221], [0.084, 1.928, 20.819], [2.612, 8.923, 21.018], [1.34, 0.201, 19.163], [9.335, 5.423, 22.406], [6.747, 3.673, 21.31], [5.332, 1.928, 20.826], [2.585, 3.679, 17.075], [9.396, 6.464, 13.2], [2.938, 7.173, 22.831], [10.235, 9.084, 18.653], [2.611, 5.423, 21.02], [7.992, 7.903, 14.763], [2.558, 8.006, 15.342], [0.04, 8.45, 14.687], [1.678, 5.601, 13.871], [8.43, 3.874, 14.507], [8.808, 5.733, 17.967], [1.564, 3.809, 10.64], [6.414, 8.944, 15.012], [8.052, 1.038, 13.218], [6.358, 5.459, 17.194], [0.088, 5.147, 13.172], [3.558, 4.722, 15.598], [6.51, 2.289, 17.05], [1.195, 9.111, 15.331], [8.16, 4.886, 15.635], [9.921, 3.671, 14.1], [3.006, 8.27, 11.676], [7.463, 1.55, 15.724]]}, "structure_after_r2SCAN": {"cell_angstrom": [10.5, 10.5, 28.0], "elements": "O O Si Si O O O O O Si O O O Si Si Si O O Si O Si O O Si O Si O Si O O O O O O O Si Si O Si O Si Si Si O O O Si Si O Si O O O O Si O O Si O O O O O O Si O O O O O Si O Hf O O O O Hf Hf Hf O O O O O Hf O Hf O Hf O O O O Hf Hf O O Hf O O O Hf Hf Hf O O O O Hf O O Hf O O Hf Hf O O O O O O O O Hf O Hf O O O O Hf O O O Hf Hf O Hf O O Hf O O O O O Be O Be Ga Ga O Ga O O Be O O Be Ga", "tags": "010111000101001111101011001110110110000000100001010000011011101101010011221212221111212121112222121211121222112221121122122111121112122122211212111111111111111111", "positions_angstrom": [[4.548, 9.423, 6.207], [9.694, 3.743, 9.251], [1.286, 8.733, 8.816], [0.872, 1.033, 9.902], [5.284, 7.938, 14.151], [3.937, 2.059, 10.951], [8.358, 1.677, 8.377], [8.595, 7.397, 7.67], [8.01, 4.345, 7.482], [3.839, 5.943, 10.098], [7.079, 8.586, 5.717], [9.391, 9.025, 12.378], [4.397, 6.359, 8.594], [4.321, 5.8, 7.097], [3.872, 8.685, 14.245], [3.516, 0.978, 14.865], [8.861, 8.85, 9.847], [7.794, 4.323, 11.069], [9.248, 4.744, 10.434], [0.946, 1.65, 8.359], [9.344, 7.493, 9.093], [2.76, 8.645, 8.128], [5.885, 1.151, 9.569], [4.3, 2.726, 12.37], [8.089, 6.135, 5.491], [7.242, 4.876, 6.138], [7.677, 0.238, 11.622], [4.704, 2.266, 9.535], [1.954, 0.383, 15.034], [6.336, 0.711, 5.235], [3.156, 7.289, 10.682], [2.777, 4.72, 10.163], [6.229, 2.314, 7.274], [3.213, 9.084, 12.852], [4.117, 1.62, 13.542], [0.662, 1.818, 6.748], [0.393, 9.435, 6.141], [3.767, 2.085, 8.209], [6.037, 2.273, 5.677], [2.039, 2.406, 6.172], [8.977, 3.139, 7.946], [6.831, 1.205, 8.275], [8.98, 9.911, 11.076], [0.237, 0.528, 5.842], [6.647, 10.227, 7.654], [4.456, 2.57, 5.536], [3.451, 2.866, 6.792], [9.478, 8.039, 13.656], [1.895, 8.942, 5.699], [2.774, 4.537, 14.221], [9.952, 2.892, 6.663], [6.951, 3.549, 5.165], [3.434, 4.455, 7.074], [9.718, 8.455, 5.548], [8.378, 7.651, 6.083], [7.672, 2.686, 14.084], [1.405, 2.293, 10.73], [3.227, 8.516, 6.554], [9.941, 0.617, 10.576], [3.403, 3.975, 12.848], [4.234, 3.559, 18.259], [3.613, 6.975, 6.227], [5.79, 3.326, 12.202], [5.244, 5.67, 10.998], [6.135, 9.835, 6.157], [8.914, 6.237, 9.979], [0.512, 7.299, 8.993], [0.141, 4.627, 11.32], [0.296, 9.447, 7.754], [5.799, 5.492, 6.531], [6.157, 4.327, 10.954], [1.527, 9.936, 9.944], [1.611, 0.27, 21.172], [5.446, 9.025, 20.693], [9.038, 8.25, 17.516], [0.242, 0.274, 22.645], [1.184, 9.21, 16.924], [9.448, 2.02, 22.273], [1.61, 7.27, 21.171], [9.448, 9.019, 22.275], [5.581, 3.646, 9.579], [2.001, 3.233, 14.902], [1.107, 7.279, 18.876], [6.426, 8.571, 16.722], [5.491, 7.273, 22.651], [7.879, 6.984, 16.51], [8.303, 0.27, 22.701], [5.305, 5.434, 18.618], [2.723, 2.02, 20.889], [0.177, 5.352, 18.601], [4.211, 0.49, 18.579], [3.742, 1.746, 16.295], [0.243, 7.273, 22.646], [8.302, 3.771, 22.7], [4.195, 9.019, 22.276], [6.859, 7.271, 21.178], [6.264, 7.294, 19.083], [0.196, 5.526, 20.688], [2.642, 0.187, 17.415], [7.971, 2.021, 20.889], [4.341, 10.072, 15.083], [9.4, 0.369, 18.524], [7.967, 4.03, 17.311], [1.61, 3.771, 21.172], [5.515, 9.112, 18.49], [8.302, 7.27, 22.702], [5.491, 0.272, 22.65], [7.972, 5.522, 20.888], [1.284, 5.407, 16.921], [5.529, 1.988, 18.566], [7.973, 9.02, 20.889], [5.491, 3.772, 22.652], [4.195, 5.52, 22.278], [7.192, 0.193, 14.595], [1.483, 3.763, 18.998], [4.196, 2.019, 22.278], [0.28, 2.114, 14.999], [9.811, 0.95, 13.851], [0.196, 9.025, 20.689], [5.445, 5.525, 20.694], [3.597, 6.105, 18.012], [0.242, 3.772, 22.644], [3.05, 3.771, 22.7], [3.616, 8.784, 17.753], [1.309, 2.011, 17.04], [10.487, 1.962, 18.574], [6.678, 3.796, 19.07], [6.86, 0.27, 21.178], [6.634, 0.241, 19.038], [9.417, 3.626, 18.703], [9.233, 2.324, 16.402], [3.051, 0.27, 22.7], [2.359, 7.274, 17.091], [0.196, 2.025, 20.687], [2.724, 9.021, 20.885], [1.459, 0.3, 19.042], [9.447, 5.52, 22.274], [6.859, 3.771, 21.178], [5.444, 2.026, 20.694], [2.682, 3.767, 16.986], [9.503, 6.529, 13.123], [3.05, 7.27, 22.699], [10.358, 9.164, 18.515], [2.723, 5.521, 20.887], [8.11, 7.979, 14.668], [2.69, 8.103, 15.221], [0.161, 8.513, 14.592], [1.789, 5.711, 13.783], [8.552, 3.958, 14.389], [8.91, 5.817, 17.855], [1.597, 3.82, 10.605], [6.536, 9.03, 14.893], [8.145, 1.128, 13.1], [6.464, 5.545, 17.063], [0.21, 5.229, 13.083], [3.644, 4.876, 15.549], [6.645, 2.365, 16.929], [1.326, 9.182, 15.214], [8.291, 4.97, 15.524], [10.052, 3.753, 14.017], [3.09, 8.382, 11.588], [7.625, 1.619, 15.618]]}, "run_times": ["melt and quench of 2 cells with the learned potential PET-MAD, 64 runs (162 atoms): 2,162 to 5,181 s each on 4 vCPUs (AMD EPYC, Intel Xeon).", "r²SCAN relaxation, 127 runs (162 atoms): 99 to 544 s each on 16 vCPUs (AMD EPYC, Intel Xeon).", "HSE06 single point, 4 runs (162 atoms): 390 to 727 s each on 16 vCPUs (AMD EPYC, Intel Xeon)."]}